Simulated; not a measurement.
{"series": "Single impacts of Ar at 50 eV on α-cristobalite SiO₂(101) with 4.9 Si–H per nm², along the normal", "what_changes": "the aim", "about": "These values are gathered from the members' own records, and the series may have further members that aren't given here. A pair of members is compared in the methods that have both. The methods disagree on it if two put it in opposite orders, each by more than any stated margin, and it's otherwise too close to tell if one is within that margin. Signs are counted likewise. A percentage is null where the mean size is within the margin. Agreement between methods doesn't show that they're right.", "quantities": [{"quantity": "the share of its energy that the projectile takes away, in %", "methods_and_checks": ["Each value is from one trajectory of a neutral atom into a slab at rest, by Born–Oppenheimer dynamics in VASP in the functional that is named. It hasn't been checked against measurements. The periodic cells are small, which can change what leaves and the damage. Such cells were tested against much larger ones with Ar, on a learned potential. Where either cell lost an atom off its top, both lost as many in about 70%. The counts of broken bonds differed by 28% of their mean. Bonds are judged by distance."], "members": [{"member": "a point 0.1 Å from the highest Si atom", "note": "In r²SCAN: The Ar is reflected, and keeps 1.00 eV (2.0% of its energy). Nothing else leaves within 374 fs. Once relaxed, atoms of the slab that have moved by over 1 Å: 5 Si, 13 O and 3 H (the deepest began 5.5 Å beneath the host's top), of which 5 took a like atom's place. The furthest move is 5.99 Å. Bonds between its remaining atoms that are broken: 6 Si–O and 1 Si–H. New ones: 6 Si–O and 1 Si–H (1.47 to 1.76 Å). Its own record lists a doubt.", "r²SCAN": 2.0}, {"member": "point 1 of an evenly scattered sequence", "note": "In r²SCAN: The Ar is still trapped at the end, and once relaxed lies 2.0 Å beneath the host's top, 2.49 Å from the nearest Si. Knocked off the top: H. Once relaxed, atoms of the slab that have moved by over 1 Å: 1 Si and 3 O (the deepest began 6.5 Å beneath the host's top), of which 2 took a like atom's place. The furthest move is 5.60 Å. Bonds between its remaining atoms that are broken: 3 Si–O. New ones: 3 Si–O (1.60 to 1.80 Å). Its own record lists a doubt.", "r²SCAN": 0.0}]}, {"quantity": "the projectile's greatest depth beneath the host's highest atom, in Å", "methods_and_checks": ["Each value is from one trajectory of a neutral atom into a slab at rest, by Born–Oppenheimer dynamics in VASP in the functional that is named. It hasn't been checked against measurements."], "members": [{"member": "a point 0.1 Å from the highest Si atom", "note": "Its own record lists a doubt.", "r²SCAN": -0.76}, {"member": "point 1 of an evenly scattered sequence", "note": "Its own record lists a doubt.", "r²SCAN": 2.6}]}, {"quantity": "the greatest kinetic energy of any of the slab's atoms, in eV", "methods_and_checks": ["Each value is from one trajectory of a neutral atom into a slab at rest, by Born–Oppenheimer dynamics in VASP in the functional that is named. It hasn't been checked against measurements."], "members": [{"member": "a point 0.1 Å from the highest Si atom", "note": "Its own record lists a doubt.", "r²SCAN": 24.26}, {"member": "point 1 of an evenly scattered sequence", "note": "Its own record lists a doubt.", "r²SCAN": 14.16}]}, {"quantity": "the potential energy at the step with the greatest force on the projectile, in eV", "methods_and_checks": ["Single points in VASP on structures from one r²SCAN trajectory for each member, counted from the slab at rest and the projectile far away. All the methods share those structures, and what an impact leaves is partly chance, so their agreement doesn't make a jump between members a trend. No such energy has been checked against a measurement."], "members": [{"member": "a point 0.1 Å from the highest Si atom", "note": "Its own record lists a doubt.", "r²SCAN": 24.23, "r²SCAN+rVV10": 24.07, "PBEsol": 23.45, "RPBE": 24.96}, {"member": "point 1 of an evenly scattered sequence", "note": "Its own record lists a doubt.", "r²SCAN": 20.24, "r²SCAN+rVV10": 20.02, "PBEsol": 19.26, "RPBE": 20.67}], "agreement": {"margin": 0.2, "all methods": {"on_each_member's_sign": {"agree": 2, "disagree": 0}, "on_each_pair's_order": {"agree": 1, "disagree": 0}}, "r²SCAN+rVV10 against r²SCAN": {"on_each_member's_sign": {"agree": 2, "disagree": 0}, "on_each_pair's_order": {"agree": 1, "disagree": 0}, "mean_difference": -0.19, "mean_absolute_difference_as_percent_of_the_mean_size": 0.9, "mean_absolute_difference_in_changes_between_members_as_percent_of_their_mean_size": 1.5}, "PBEsol against r²SCAN": {"on_each_member's_sign": {"agree": 2, "disagree": 0}, "on_each_pair's_order": {"agree": 1, "disagree": 0}, "mean_difference": -0.88, "mean_absolute_difference_as_percent_of_the_mean_size": 4.0, "mean_absolute_difference_in_changes_between_members_as_percent_of_their_mean_size": 5.0}, "RPBE against r²SCAN": {"on_each_member's_sign": {"agree": 2, "disagree": 0}, "on_each_pair's_order": {"agree": 1, "disagree": 0}, "mean_difference": 0.58, "mean_absolute_difference_as_percent_of_the_mean_size": 2.6, "mean_absolute_difference_in_changes_between_members_as_percent_of_their_mean_size": 7.5}}}, {"quantity": "the lasting energy of the relaxed slab and of all that left it, in eV", "methods_and_checks": ["Single points in VASP on structures from one r²SCAN trajectory for each member, counted from the slab at rest and the projectile far away. All the methods share those structures, and what an impact leaves is partly chance, so their agreement doesn't make a jump between members a trend. No such energy has been checked against a measurement. The periodic cells are small, which can change what leaves and the damage. Such cells were tested against much larger ones with Ar, on a learned potential. Where either cell lost an atom off its top, both lost as many in about 70%. The counts of broken bonds differed by 28% of their mean. Bonds are judged by distance."], "members": [{"member": "a point 0.1 Å from the highest Si atom", "note": "Its own record lists a doubt.", "r²SCAN": 13.8, "r²SCAN+rVV10": 13.86, "PBEsol": 13.07, "RPBE": 12.99}, {"member": "point 1 of an evenly scattered sequence", "note": "Its own record lists a doubt.", "r²SCAN": 13.23, "r²SCAN+rVV10": 13.03, "PBEsol": 12.43, "RPBE": 12.9}], "agreement": {"margin": 0.3, "all methods": {"on_each_member's_sign": {"agree": 2, "disagree": 0}, "on_each_pair's_order": {"agree": 0, "disagree": 0, "too_close_to_tell": 1}}, "r²SCAN+rVV10 against r²SCAN": {"on_each_member's_sign": {"agree": 2, "disagree": 0}, "on_each_pair's_order": {"agree": 1, "disagree": 0}, "mean_difference": -0.07, "mean_absolute_difference_as_percent_of_the_mean_size": 1.0, "mean_absolute_difference_in_changes_between_members_as_percent_of_their_mean_size": 45.6}, "PBEsol against r²SCAN": {"on_each_member's_sign": {"agree": 2, "disagree": 0}, "on_each_pair's_order": {"agree": 1, "disagree": 0}, "mean_difference": -0.765, "mean_absolute_difference_as_percent_of_the_mean_size": 5.7, "mean_absolute_difference_in_changes_between_members_as_percent_of_their_mean_size": 12.3}, "RPBE against r²SCAN": {"on_each_member's_sign": {"agree": 2, "disagree": 0}, "on_each_pair's_order": {"agree": 0, "disagree": 0, "too_close_to_tell": 1}, "mean_difference": -0.57, "mean_absolute_difference_as_percent_of_the_mean_size": 4.2, "mean_absolute_difference_in_changes_between_members_as_percent_of_their_mean_size": 84.2}}}]}